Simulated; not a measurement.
{"formula": "Ru2As3P", "space_group": "Pm", "property": "effective masses", "method": {"name": "r²SCAN without spin–orbit coupling or phonons, as the bare bands' conductivity masses, averaged over each edge's carriers at 300 K", "program": "The DFT code and BoltzTraP2 26.3.1", "known_error": "We have no test on the edges of a gap that may lie between d levels, whose masses depend strongly on the functional."}, "notes": ["A carrier's mass is the harmonic mean over directions.", "The distance to the next band is the least at one k-point, among the states within 0.1 eV of the edge.", "Coordinates of k are in the reciprocal axes of the conventional cell."], "caution": "Some of these results are doubtful; see the notes after them.", "structure": {"cell": {"a": 5.358, "b": 2.974, "c": 6.131, "beta": 90.84}, "sites": [["Ru", "1a", 0, 0, 0], ["Ru", "1b", 0.482, 0.5, 0.4851], ["As", "1a", 0.1577, 0, 0.6285], ["As", "1a", 0.8163, 0, 0.3608], ["As", "1b", 0.6494, 0.5, 0.8681], ["P", "1b", 0.3142, 0.5, 0.1279]], "relaxed_in": "r²SCAN", "starting_structure": "a calculated one from the Open Quantum Materials Database"}, "values": {"electron_mass_mₑ": 0.76, "electron_masses_by_direction_mₑ": {"at 5° from the normal to the bc plane": 0.49, "along b": 0.7, "at 5° from c": 2.0}, "electron_density_of_states_mass_mₑ": 1.4, "effective_density_of_conduction_states_at_300_K_per_cm3": 4.3e+19, "conduction_bottom_at": "near k = (0, 0.25, 0)", "distance_to_the_next_conduction_band_eV": 0.29, "hole_mass_mₑ": 0.32, "hole_masses_by_direction_mₑ": {"at 6° from [10−1]": 0.21, "along b": 0.34, "at 2° from [101]": 0.63}, "hole_density_of_states_mass_mₑ": 0.53, "effective_density_of_valence_states_at_300_K_per_cm3": 9.8e+18, "valence_top_at": "near k = (0.5, 0.15, −0.5)", "distance_to_the_next_valence_band_eV": 0.16}, "ground_state": {"method": "r²SCAN", "program": "dft", "energy_above_hull_meV_per_atom": 12, "magnetic_order": "none"}, "notes_on_the_results": {"notes": ["The gap of these bands, 0.47 eV, is well under HSE06's with spin–orbit coupling, 0.84, but HSE06 can overstate the gaps of such compounds, so either may be the nearer.", "The remaining notes are on the crystal's structure and ground state.", "In r²SCAN, a gap as narrow as this crystal's is often half the real one, or less."]}, "run_times": {"this_property": ["r²SCAN single point with band energies, 6 runs (6 atoms, 216 k-points): from 12 s (bands at 2 k-points) to 28 s (bands at 320 k-points) on 4 vCPUs (AMD EPYC), summing to 2.2 min.", "BoltzTraP2, band interpolation and Boltzmann transport (6 atoms, 4 bands, 651 irreducible k-points): 12 s on 4 vCPUs (AMD EPYC).", "Together these used 9.7 vCPU-minutes."]}}